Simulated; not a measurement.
{"formula": "Rb3Nb2Br9", "space_group": "P6_3/mmc", "property": "a calculation that gave no result", "of": {"calculation": "magnetocrystalline anisotropy", "settings": {"functional": "r2SCAN", "self-consistent": true}}, "method": {"name": "magnetocrystalline anisotropy, for the crystal as relaxed in r²SCAN+rVV10", "program": "dft"}, "notes": ["The remaining notes are on the crystal's structure and ground state.", "Without a U, the gap in r²SCAN+rVV10 of a compound with moments on an open d shell can be several times too narrow.", "r²SCAN+rVV10 can choose the wrong magnetic order, or give one to a crystal that really has none."], "structure": {"cell": {"a": 7.578, "c": 17.659}, "sites": [["Rb", "2b", 0, 0, 0.25], ["Rb", "4f", "1/3", "2/3", 0.0706], ["Nb", "4f", "1/3", "2/3", 0.6741], ["Br", "6h", 0.4903, 0.9806, 0.25], ["Br", "12k", 0.17, 0.34, 0.5908]], "relaxed_in": "r²SCAN+rVV10", "starting_structure": "a measured one from the Crystallography Open Database"}, "ground_state": {"method": "r²SCAN+rVV10", "program": "dft", "energy_above_hull_meV_per_atom": 0, "magnetic_order": "antiferromagnetic"}, "notes_on_the_results": {"notes": ["The anisotropy is not settled, since letting the spins cant changes it by more than their canting explains, as where the runs fill the orbitals in different ways. The finest k-mesh has 8 points, with a smearing of 0.05 eV."]}, "run_times": {"this_calculation": ["r²SCAN single point with force-theorem magnetic anisotropy, stopped by an error (56 atoms, 8 k-points, spin-polarised): 30 min on 16 vCPUs (AMD EPYC).", "r²SCAN single point (56 atoms, 8 k-points, spin-polarised): 2.3 min on 16 vCPUs (AMD EPYC).", "pymatgen, Ewald sums of magnetic dipoles: 1 s on 4 vCPUs (Intel Xeon).", "r²SCAN+SOC single point, 6 runs (56 atoms, 8 k-points): 23 to 38 min each on 16 vCPUs (AMD EPYC), summing to 3.1 h.", "Together these used 59 vCPU-hours."]}}